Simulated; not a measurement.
{"formula": "NbCrRu", "space_group": "Amm2", "property": "relaxed structure and formation energy", "method": {"name": "r²SCAN", "program": "dft", "known_error": "On magnetic metals in our tests, it missed measured formation enthalpies by 0.08 eV per atom and volumes by 2% on average. Its competing phases and elements may have used any of our builds. Put on one zero, their energies agreed within 0.13 meV per atom in nine of ten, but about one magnetic run in fifty ended in another state."}, "notes": ["A learned potential took the relaxation's first steps, and DFT finished it. No distortion of lower symmetry was looked for, except any that an order of spins or orbitals brings, so the crystal may be unstable against one.", "The hull is built from a list of measured and predicted phases of these elements, in the same method. Most of those were relaxed by a learned potential and then loosely by DFT, which in a few left the potential's cell as it was.", "In our tests the cohesive energies of 22 transition metals missed by 0.4 eV per atom on average, and a compound carries its elements' errors in proportion.", "The states at the Fermi level are averaged over about 0.1 eV.", "A label such as Nb1 counts that element's sites, in the structure's order.", "The formation energy is relative to bcc Nb, antiferromagnetic bcc Cr and hcp Ru.", "Our list of phases has no other structure of this formula, so none was compared.", "r²SCAN puts the magnetic metals Cr, Fe and Co too low in energy beside many of their compounds, so one that has been made can seem unstable, most of all where that element is among its competing phases. In our tests, the formation energies of CoSb, Co₂P, Zr₂Co, HfCo₂, FeGe, FeSi and Cr₃Si lay about 0.1 to 0.2 eV per atom above measured ones, but those of Pt's alloys with Cr or Fe (CrPt₃, FePt, FePt₃ and Fe₃Pt) lay about as far below.", "r²SCAN can give a metal moments that are too large, or that the real one lacks, and can choose the wrong order."], "caution": "Some of these results are doubtful; see the notes after them.", "values": {"formation_energy_eV_per_atom": -0.038, "energy_above_hull_meV_per_atom": 168, "cohesive_energy_eV_per_atom": 5.44, "band_gap_eV": 0.0, "states_at_fermi_level_per_eV_per_atom": 0.91, "unenhanced_sommerfeld_coefficient_mJ_per_K2_per_mol_of_atoms": 2.15, "density_g_per_cm3": 9.22, "volume_Å3_per_atom": 14.77, "magnetic_order": "antiferromagnetic", "kind_of_order_is_decided_in_this_method": true, "net_moment_μB_per_formula_unit": 0.0, "dimensions_of_bonding": 3, "is_polar": true, "nearest_neighbours_Å": {"Cr–Cr": 2.33, "Cr–Ru": 2.36, "Nb–Ru": 2.8}, "neighbours": {"Nb1": "5 Ru (1 at 2.80, 2 at 2.98 and 2 at 2.99 Å), 7 Cr at 2.86 to 2.98 Å and 4 Nb (1 at 2.99, 1 at 3.00 and 2 at 3.11 Å)", "Nb2": "7 Ru (2 at 2.87, 1 at 2.88 and 4 at 2.94 Å), 5 Cr (1 at 2.91, 2 at 2.94 and 2 at 2.99 Å) and 4 Nb (1 at 2.99, 2 at 3.11 and 1 at 3.12 Å)", "Cr1": "4 Cr (2 at 2.33 and 2 at 2.57 Å), 2 Ru at 2.56 Å and 6 Nb (2 at 2.91 and 4 at 2.96 Å) [icosahedron]", "Cr2": "6 Ru (2 at 2.36, 2 at 2.50 and 2 at 2.54 Å) and 6 Nb (2 at 2.98 and 4 at 2.99 Å) [icosahedron]", "Cr3": "4 Cr at 2.33 to 2.64 Å, 2 Ru at 2.54 Å and 6 Nb (2 at 2.86, 2 at 2.88 and 2 at 2.94 Å) [icosahedron]", "Ru1": "4 Cr (1 at 2.50, 2 at 2.54 and 1 at 2.56 Å), 2 Ru at 2.60 Å and 6 Nb at 2.80 to 2.98 Å [icosahedron]", "Ru2": "2 Cr at 2.36 and 2.54 Å, 4 Ru (1 at 2.49, 2 at 2.60 and 1 at 2.62 Å) and 6 Nb (2 at 2.87, 2 at 2.94 and 2 at 2.99 Å) [icosahedron]"}, "lowest_mixture_of_other_formulas": [{"formula": "NbRu", "space_group": "Immm", "share_of_atoms": 0.667, "formation_energy_eV_per_atom": -0.309, "structure_is_by_analogy": true}, {"formula": "Cr", "share_of_atoms": 0.333}], "energy_above_that_mixture_meV_per_atom": 168}, "structure": {"cell": {"a": 8.296, "b": 5.109, "c": 8.362}, "sites": [["Nb", "4c", 0.1807, 0, 0], ["Nb", "4c", 0.3122, 0, 0.3331], ["Cr", "2a", 0, 0, 0.4906], ["Cr", "2b", 0.5, 0, 0.8357], ["Cr", "4d", 0, 0.242, 0.255], ["Ru", "4c", 0.2481, 0, 0.672], ["Ru", "4e", 0.5, 0.2436, 0.0749]], "relaxed_in": "r²SCAN", "before_relaxation": {"source": "a calculated one from the Alexandria database", "space_group": "Amm2", "cell": {"a": 8.338, "b": 5.09, "c": 8.396}, "sites": [["Nb", "4c", 0.1817, 0, 0], ["Nb", "4c", 0.3079, 0, 0.3324], ["Cr", "2a", 0, 0, 0.4899], ["Cr", "2b", 0.5, 0, 0.8329], ["Cr", "4d", 0, 0.2386, 0.2551], ["Ru", "4c", 0.2465, 0, 0.6716], ["Ru", "4e", 0.5, 0.2436, 0.072]]}}, "notes_on_the_results": {"notes": ["In its magnetic order, a distortion shifts atoms by up to 0.02 Å, which is averaged out in the structure that is given."]}, "run_times": {"relaxation_and_ground_state": ["The learned potential PET-OMat, first guess at the structure, which DFT may not use (12 atoms): 6 s on 4 vCPUs (AMD EPYC).", "r²SCAN single point (12 atoms, 48 k-points, spin-polarised): 3.7 min on 4 vCPUs (Intel Xeon).", "r²SCAN single point, 2 runs (12 atoms, 256 k-points, spin-polarised, light settings): 62 s to 7.5 min each on 16 vCPUs (Intel Xeon).", "r²SCAN relaxation, 7 runs: from 19 s (12 atoms, 256 k-points, 6 steps) to 2.8 min (24 atoms, 108 k-points, spin-polarised, 6 steps) on 16 vCPUs (Intel Xeon), summing to 9.7 min.", "r²SCAN single point (12 atoms, 256 k-points, light settings): 12 s on 4 vCPUs (AMD EPYC).", "r²SCAN single point, 24 runs (spin-polarised): from 15 s (12 atoms, 256 k-points, light settings) to 4.4 min (24 atoms, 128 k-points, light settings) on 16 vCPUs, summing to 21 min.", "r²SCAN single point with band energies (24 atoms, 240 k-points, bands at 191 k-points, spin-polarised): 3.0 min on 16 vCPUs (Intel Xeon).", "Together these used 11 vCPU-hours."]}}